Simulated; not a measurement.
{"formula": "CaAu4In5", "space_group": "C2/m", "property": "Mössbauer parameters", "of": {"nucleus": "197Au"}, "method": {"name": "r²SCAN", "program": "dft", "known_error": "Those of linear gold(I) were 11 to 38% too small, and those of square-planar gold(III) up to 1.9 mm/s off, most of all where the measured one is near zero."}, "notes": ["Spin–orbit coupling is left out, which can move the gradients at and beside Au and In. In our tests it moved some heavy elements' by next to nothing, and Bi's in Bi₂Se₃ by over half.", "The line was fitted to shifts from −1.47 to +2.45 mm/s, so one outside that range may be further off."], "caution": "Some of these results are doubtful; see the notes after them.", "structure": {"cell": {"a": 14.064, "b": 4.731, "c": 7.041, "beta": 94.5}, "sites": [["Ca", "2a", 0, 0, 0], ["Au", "4i", 0.1715, 0, 0.7525], ["Au", "4i", 0.4776, 0, 0.738], ["In", "2c", 0, 0, 0.5], ["In", "4i", 0.3205, 0, 0.4823], ["In", "4i", 0.3328, 0, 0.0121]], "relaxed_in": "r²SCAN", "starting_structure": "a calculated one from the Alexandria database"}, "values": {"sites": {"Au1": {"isomer_shift_mm_per_s": null, "quadrupole_splitting_mm_per_s": 1.0, "Vzz_1e21_V_per_m2": 8.99, "asymmetry": 0.54, "Vzz_axis": "at 53° to its shortest bond (to In)"}, "Au2": {"isomer_shift_mm_per_s": null, "quadrupole_splitting_mm_per_s": -0.26, "Vzz_1e21_V_per_m2": -2.38, "asymmetry": 0.38, "Vzz_axis": "at 59° to its shortest bond (to In)"}}}, "ground_state": {"method": "r²SCAN", "program": "dft", "energy_above_hull_meV_per_atom": 80, "magnetic_order": "none"}, "notes_on_the_results": {"notes": ["The parameters are for atoms at rest. Velocities are for the γ ray of 77.3 keV. The splitting has the sign of eQVzz, for the ground level's tabulated quadrupole moment Q of +547 mb (Stone, IAEA, INDC(NDS)-0833, 2021). A site's number counts its element's sites in the structure's order.", "At Au1 the isomer shift comes out as +3.94 mm/s.", "At Au2 the isomer shift comes out as +4.90 mm/s.", "At Au2, a coarser mesh of k-points changes the quadrupole splitting by 0.02 mm/s.", "By Löwdin's projections in the DFT code, Au1's d orbitals hold 9.62 electrons, and dxy + dx²−y² − (dxz + dyz)/2 − dz² is −0.02, with z along the axis of Vzz; Au2's d orbitals hold 9.67 electrons, and dxy + dx²−y² − (dxz + dyz)/2 − dz² is 0.00, with z along the axis of Vzz. These counts move charge from anions to cations, so they compare only between sites with like neighbours, and to about 0.03 electron. A positive imbalance makes Vzz more positive, but uneven p orbitals, which aren't counted, often outweigh it.", "The isomer shift is against a source in Pt, from the density at the nucleus by a straight line that is fitted to the measured shifts of 12 sites. It misses those by nearly a fifth of their range, so the shift isn't given as a value."]}, "run_times": {"this_property": ["r²SCAN single point with electric field gradients (10 atoms, 1,920 k-points): 46 s on 16 vCPUs (Intel Xeon).", "r²SCAN single point with electric field gradients on a coarser k-mesh as a check (10 atoms, 900 k-points): 68 s on 4 vCPUs (Intel Xeon).", "r²SCAN single point (10 atoms, 384 k-points): 31 s on 16 vCPUs (Intel Xeon).", "Together these used 25 vCPU-minutes."]}}